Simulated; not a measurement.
{"material": "Al₀.₉₃₇₅Ga₀.₀₆₂₅N/Al₀.₄₃₇₅Ga₀.₅₆₂₅N on AlN(0001)", "family": "junctions of wurtzite nitrides and oxides", "design": {"substrate": "AlN", "face": "0001", "first": "Al0.9375Ga0.0625N", "second": "Al0.4375Ga0.5625N"}, "junction": "Al₀.₉₃₇₅Ga₀.₀₆₂₅N/Al₀.₄₃₇₅Ga₀.₅₆₂₅N on AlN(0001)", "substrate": "AlN", "face": "0001", "method": "VASP. Each layer is strained to the substrate's lattice and relaxed in r²SCAN+rVV10. Its band edges are HSE06's, plus the shift that spin–orbit coupling gives the valence edge in r²SCAN. A superlattice of the two, relaxed in r²SCAN, lines them up. An alloy's conduction edge is the centre of its lowest unfolded valley.", "check_against_measurements": {"summary": "Against ten measured wurtzite junctions, all with GaN or ZnO as one side, changes in the barrier for holes were worse than predicting none. That comes from ScAlN on GaN, which missed a second-hand value (Jin et al., 2020, as quoted by Lonergan et al., 2026) by 0.79 eV. Our DFT code gives the same barrier within 0.01, and the cause is unchecked. Scandium was left out of these rules after that was seen. The other nine missed by 0.07 on average, where their measured barriers average only 0.11 and none is over 0.25, so they miss the bar too. Of four barriers for electrons, two came out at about half the measured value, and one at over twice it. Larger barriers are unchecked, and the gaps weren't scored.", "properties": {"barrier for electrons": {"bar": "missed, with only four measured junctions against the six needed, which were 0.18 eV off on barriers that average 0.33", "least_change_taken_as_resolved": "0.35 eV"}, "barrier for holes": {"bar": "missed, with an error in a change of 0.25 eV, or 0.09 without one junction with scandium, where predicting no change has 0.17 and the bar is half of that", "least_change_taken_as_resolved": "0.35 eV"}}, "failed": {"barrier for holes, counting one junction with scandium, which was then left out of the family": "an error in a change of 0.25 eV, against a bar of 0.09 and 0.17 for predicting no change"}}, "limits": "The atoms are at rest and the interfaces abrupt. Each layer is taken as coherent and uniform, whether or not it could be grown so. This method's gaps are mostly too small, by up to about 0.3 eV in cubic III–V compounds, 0.5 in cubic II–VI ones and 0.9 in ZnO, so it can close a narrow gap that is really open. On this polar face the layers' polarisation gives them fields. The barriers are the steps at the interfaces, without those. An alloy's small cell can split its top valence bands without any strain, which lifts its valence edge. The small cell also mixes the valleys, so the conduction edge can lie 0.3 eV above the cell's lowest level, and is then uncertain by about 0.1. The line-up is the mean over two cuts of the alloy's cell, of which the first is shown.", "definition": "A barrier is the step in energy that a carrier meets in passing from the first layer into the second, as the mean of the superlattice's two interfaces. For electrons it is the second layer's conduction edge less the first's, and for holes the first layer's valence edge less the second's.", "barriers_eV": {"HSE06": {"electrons": -0.756, "holes": -0.453}, "HSE06 with spin–orbit coupling": {"electrons": -0.756, "holes": -0.454}}, "alignment_as_calculated": "of type I, with both carriers in the second layer", "fields_along_0001_in_the_superlattices_layers_MV_per_cm": [2.9, -3.3], "first_layer": {"material": "Al0.9375Ga0.0625N", "cell": "one special quasirandom structure of 32 atoms", "unstrained_a_by_Vegards_law_A": 3.107, "mean_strain_in_plane_percent": -0.16, "strain_along_growth_axis_percent": 0.13, "mean_tensile_stress_in_plane_GPa": -0.7, "mean_bond_lengths_A": {"Al–N": 1.887, "Ga–N": 1.938}, "band_gap_eV": {"HSE06": 5.474, "HSE06 with spin–orbit coupling": 5.474}, "HSE06_valleys_above_conduction_edge_eV": {"Γ": [0.0], "U": [0.77, 0.77, 0.77], "K": [0.87], "M": [1.62, 1.62, 1.62]}, "r2SCAN_splitting_of_top_two_valence_bands_by_strain_and_the_cells_low_symmetry_eV": 0.139, "structure_before_relaxing": {"cell_A": [[6.204, 0.0, 0.0], [-3.102, 5.373, 0.0], [0.0, 0.0, 9.976]], "symbols": ["Al", "N", "Al", "N", "Al", "N", "Al", "N", "Al", "N", "Al", "N", "Al", "N", "Al", "N", "Al", "N", "Al", "N", "Al", "N", "Al", "N", "Al", "N", "Al", "N", "Al", "N", "Ga", "N"], "positions_A": [[-0.0, 1.791, 1.247], [-0.0, 1.791, 3.117], [1.551, 0.895, 3.741], [1.551, 0.895, 0.623], [-0.0, 1.791, 6.235], [-0.0, 1.791, 8.105], [1.551, 0.895, 8.729], [1.551, 0.895, 5.611], [-1.551, 4.477, 1.247], [-1.551, 4.477, 3.117], [-0.0, 3.582, 3.741], [-0.0, 3.582, 0.623], [-1.551, 4.477, 6.235], [-1.551, 4.477, 8.105], [-0.0, 3.582, 8.729], [-0.0, 3.582, 5.611], [3.102, 1.791, 1.247], [3.102, 1.791, 3.117], [4.653, 0.895, 3.741], [4.653, 0.895, 0.623], [3.102, 1.791, 6.235], [3.102, 1.791, 8.105], [4.653, 0.895, 8.729], [4.653, 0.895, 5.611], [1.551, 4.477, 1.247], [1.551, 4.477, 3.117], [3.102, 3.582, 3.741], [3.102, 3.582, 0.623], [1.551, 4.477, 6.235], [1.551, 4.477, 8.105], [3.102, 3.582, 8.729], [3.102, 3.582, 5.611]]}, "structure_after_relaxing": {"cell_A": [[6.204, 0.0, 0.0], [-3.102, 5.373, 0.0], [0.0, 0.0, 9.979]], "symbols": ["Al", "N", "Al", "N", "Al", "N", "Al", "N", "Al", "N", "Al", "N", "Al", "N", "Al", "N", "Al", "N", "Al", "N", "Al", "N", "Al", "N", "Al", "N", "Al", "N", "Al", "N", "Ga", "N"], "positions_A": [[0.0, 1.791, 1.232], [0.0, 1.791, 3.129], [1.549, 0.896, 3.728], [1.552, 0.895, 0.638], [0.0, 1.791, 6.221], [0.0, 1.791, 8.125], [1.551, 0.896, 8.717], [1.548, 0.897, 5.622], [-1.545, 4.481, 1.244], [-1.548, 4.479, 3.139], [0.0, 3.58, 3.728], [-0.0, 3.583, 0.638], [-1.549, 4.479, 6.21], [-1.517, 4.497, 8.103], [-0.0, 3.581, 8.717], [0.0, 3.578, 5.622], [3.102, 1.784, 1.244], [3.102, 1.788, 3.139], [4.655, 0.896, 3.728], [4.652, 0.895, 0.638], [3.102, 1.788, 6.21], [3.102, 1.751, 8.103], [4.653, 0.896, 8.717], [4.656, 0.897, 5.622], [1.545, 4.481, 1.244], [1.548, 4.479, 3.139], [3.102, 3.582, 3.724], [3.102, 3.582, 0.699], [1.549, 4.479, 6.21], [1.517, 4.497, 8.103], [3.102, 3.582, 8.725], [3.102, 3.582, 5.625]]}}, "second_layer": {"material": "Al0.4375Ga0.5625N", "cell": "one special quasirandom structure of 32 atoms", "unstrained_a_by_Vegards_law_A": 3.147, "mean_strain_in_plane_percent": -1.43, "strain_along_growth_axis_percent": 0.86, "mean_tensile_stress_in_plane_GPa": -6.8, "mean_bond_lengths_A": {"Al–N": 1.88, "Ga–N": 1.931}, "band_gap_eV": {"HSE06": 4.265, "HSE06 with spin–orbit coupling": 4.265}, "HSE06_valleys_above_conduction_edge_eV": {"Γ": [0.0], "U": [1.43, 1.43, 1.43], "K": [1.84], "M": [2.42, 2.45, 2.43]}, "r2SCAN_splitting_of_top_two_valence_bands_by_strain_and_the_cells_low_symmetry_eV": 0.019, "structure_before_relaxing": {"cell_A": [[6.204, 0.0, 0.0], [-3.102, 5.373, 0.0], [0.0, 0.0, 10.266]], "symbols": ["Al", "N", "Al", "N", "Ga", "N", "Ga", "N", "Al", "N", "Al", "N", "Ga", "N", "Ga", "N", "Ga", "N", "Ga", "N", "Al", "N", "Ga", "N", "Ga", "N", "Al", "N", "Ga", "N", "Al", "N"], "positions_A": [[-0.0, 1.791, 1.283], [-0.0, 1.791, 3.208], [1.551, 0.895, 3.85], [1.551, 0.895, 0.642], [-0.0, 1.791, 6.416], [-0.0, 1.791, 8.341], [1.551, 0.895, 8.983], [1.551, 0.895, 5.775], [-1.551, 4.477, 1.283], [-1.551, 4.477, 3.208], [-0.0, 3.582, 3.85], [-0.0, 3.582, 0.642], [-1.551, 4.477, 6.416], [-1.551, 4.477, 8.341], [-0.0, 3.582, 8.983], [-0.0, 3.582, 5.775], [3.102, 1.791, 1.283], [3.102, 1.791, 3.208], [4.653, 0.895, 3.85], [4.653, 0.895, 0.642], [3.102, 1.791, 6.416], [3.102, 1.791, 8.341], [4.653, 0.895, 8.983], [4.653, 0.895, 5.775], [1.551, 4.477, 1.283], [1.551, 4.477, 3.208], [3.102, 3.582, 3.85], [3.102, 3.582, 0.642], [1.551, 4.477, 6.416], [1.551, 4.477, 8.341], [3.102, 3.582, 8.983], [3.102, 3.582, 5.775]]}, "structure_after_relaxing": {"cell_A": [[6.204, 0.0, 0.0], [-3.102, 5.373, 0.0], [0.0, 0.0, 10.266]], "symbols": ["Al", "N", "Al", "N", "Ga", "N", "Ga", "N", "Al", "N", "Al", "N", "Ga", "N", "Ga", "N", "Ga", "N", "Ga", "N", "Al", "N", "Ga", "N", "Ga", "N", "Al", "N", "Ga", "N", "Al", "N"], "positions_A": [[0.005, 1.791, 1.303], [0.034, 1.807, 3.194], [1.549, 0.892, 3.833], [1.519, 0.875, 0.686], [0.009, 1.795, 6.4], [0.004, 1.795, 8.335], [1.555, 0.895, 8.999], [1.586, 0.912, 5.727], [-1.558, 4.476, 1.301], [-1.557, 4.477, 3.206], [-0.006, 3.58, 3.819], [-0.035, 3.564, 0.699], [-1.551, 4.477, 6.401], [-1.583, 4.459, 8.347], [-0.006, 3.583, 9.014], [-0.003, 3.583, 5.703], [3.1, 1.8, 1.299], [3.069, 1.814, 3.239], [4.655, 0.899, 3.855], [4.686, 0.917, 0.667], [3.093, 1.796, 6.402], [3.094, 1.831, 8.302], [4.646, 0.901, 8.983], [4.619, 0.913, 5.798], [1.562, 4.473, 1.297], [1.558, 4.439, 3.243], [3.109, 3.583, 3.849], [3.141, 3.601, 0.603], [1.551, 4.466, 6.41], [1.579, 4.454, 8.363], [3.105, 3.577, 8.979], [3.104, 3.543, 5.734]]}}, "superlattice_before_relaxing": {"cell_A": [[6.204, 0.0, 0.0], [-3.102, 5.373, 0.0], [0.0, 0.0, 30.368]], "symbols": ["Al", "N", "Al", "N", "Al", "N", "Al", "N", "Al", "N", "Al", "N", "Al", "N", "Al", "N", "Al", "N", "Al", "N", "Al", "N", "Al", "N", "Al", "N", "Al", "N", "Al", "N", "Ga", "N", "Al", "N", "Al", "N", "Al", "N", "Al", "N", "Al", "N", "Al", "N", "Al", "N", "Al", "N", "Al", "N", "Al", "N", "Ga", "N", "Ga", "N", "Al", "N", "Al", "N", "Ga", "N", "Ga", "N", "Ga", "N", "Ga", "N", "Al", "N", "Ga", "N", "Ga", "N", "Al", "N", "Ga", "N", "Al", "N", "Al", "N", "Al", "N", "Al", "N", "Al", "N", "Ga", "N", "Ga", "N", "Ga", "N", "Al", "N"], "positions_A": [[0.0, 1.791, 1.232], [0.0, 1.791, 3.129], [1.549, 0.896, 3.728], [1.552, 0.895, 0.638], [0.0, 1.791, 6.221], [0.0, 1.791, 8.125], [1.551, 0.896, 8.717], [1.548, 0.897, 5.622], [-1.545, 4.481, 1.244], [-1.548, 4.479, 3.139], [0.0, 3.58, 3.728], [0.0, 3.583, 0.638], [-1.549, 4.479, 6.21], [-1.517, 4.497, 8.103], [0.0, 3.581, 8.717], [0.0, 3.578, 5.622], [3.102, 1.784, 1.244], [3.102, 1.788, 3.139], [4.655, 0.896, 3.728], [4.652, 0.895, 0.638], [3.102, 1.788, 6.21], [3.102, 1.751, 8.103], [4.653, 0.896, 8.717], [4.656, 0.897, 5.622], [1.545, 4.481, 1.244], [1.548, 4.479, 3.139], [3.102, 3.582, 3.724], [3.102, 3.582, 0.699], [1.549, 4.479, 6.21], [1.517, 4.497, 8.103], [3.102, 3.582, 8.725], [3.102, 3.582, 5.625], [0.0, 1.791, 11.211], [0.0, 1.791, 13.108], [1.549, 0.896, 13.707], [1.552, 0.895, 10.617], [-1.545, 4.481, 11.223], [-1.548, 4.479, 13.118], [0.0, 3.58, 13.707], [0.0, 3.583, 10.617], [3.102, 1.784, 11.223], [3.102, 1.788, 13.118], [4.655, 0.896, 13.707], [4.652, 0.895, 10.617], [1.545, 4.481, 11.223], [1.548, 4.479, 13.118], [3.102, 3.582, 13.703], [3.102, 3.582, 10.678], [0.005, 1.791, 16.272], [0.034, 1.807, 18.163], [1.549, 0.892, 18.802], [1.519, 0.875, 15.654], [0.009, 1.795, 21.369], [0.004, 1.795, 23.304], [1.555, 0.895, 23.967], [1.586, 0.912, 20.696], [-1.558, 4.476, 16.27], [-1.557, 4.477, 18.175], [-0.006, 3.58, 18.787], [-0.035, 3.564, 15.667], [-1.551, 4.477, 21.369], [-1.583, 4.459, 23.316], [-0.006, 3.583, 23.983], [-0.003, 3.583, 20.672], [3.1, 1.8, 16.267], [3.069, 1.814, 18.207], [4.655, 0.899, 18.824], [4.686, 0.917, 15.635], [3.093, 1.796, 21.37], [3.094, 1.831, 23.271], [4.646, 0.901, 23.952], [4.619, 0.913, 20.767], [1.562, 4.473, 16.265], [1.558, 4.439, 18.212], [3.109, 3.583, 18.817], [3.141, 3.601, 15.572], [1.551, 4.466, 21.379], [1.579, 4.454, 23.331], [3.105, 3.577, 23.948], [3.104, 3.543, 20.702], [0.005, 1.791, 26.538], [0.034, 1.807, 28.429], [1.549, 0.892, 29.068], [1.519, 0.875, 25.92], [-1.558, 4.476, 26.536], [-1.557, 4.477, 28.441], [-0.006, 3.58, 29.053], [-0.035, 3.564, 25.933], [3.1, 1.8, 26.533], [3.069, 1.814, 28.473], [4.655, 0.899, 29.09], [4.686, 0.917, 25.901], [1.562, 4.473, 26.531], [1.558, 4.439, 28.478], [3.109, 3.583, 29.083], [3.141, 3.601, 25.838]]}, "superlattice_after_relaxing": {"cell_A": [[6.204, 0.0, 0.0], [-3.102, 5.373, 0.0], [0.0, 0.0, 30.368]], "symbols": ["Al", "N", "Al", "N", "Al", "N", "Al", "N", "Al", "N", "Al", "N", "Al", "N", "Al", "N", "Al", "N", "Al", "N", "Al", "N", "Al", "N", "Al", "N", "Al", "N", "Al", "N", "Ga", "N", "Al", "N", "Al", "N", "Al", "N", "Al", "N", "Al", "N", "Al", "N", "Al", "N", "Al", "N", "Al", "N", "Al", "N", "Ga", "N", "Ga", "N", "Al", "N", "Al", "N", "Ga", "N", "Ga", "N", "Ga", "N", "Ga", "N", "Al", "N", "Ga", "N", "Ga", "N", "Al", "N", "Ga", "N", "Al", "N", "Al", "N", "Al", "N", "Al", "N", "Al", "N", "Ga", "N", "Ga", "N", "Ga", "N", "Al", "N"], "positions_A": [[0.007, 1.795, 1.231], [0.004, 1.793, 3.121], [1.55, 0.895, 3.723], [1.549, 0.894, 0.612], [-0.001, 1.79, 6.218], [-0.001, 1.79, 8.121], [1.55, 0.895, 8.722], [1.549, 0.896, 5.614], [-1.55, 4.478, 1.223], [-1.55, 4.477, 3.119], [-0.0, 3.581, 3.723], [-0.002, 3.581, 0.611], [-1.549, 4.478, 6.213], [-1.518, 4.496, 8.102], [-0.0, 3.581, 8.722], [-0.001, 3.579, 5.614], [3.095, 1.794, 1.229], [3.098, 1.792, 3.123], [4.654, 0.896, 3.714], [4.655, 0.897, 0.678], [3.102, 1.787, 6.21], [3.102, 1.75, 8.1], [4.653, 0.895, 8.725], [4.655, 0.896, 5.609], [1.55, 4.47, 1.229], [1.55, 4.473, 3.123], [3.102, 3.582, 3.724], [3.105, 3.584, 0.622], [1.548, 4.479, 6.21], [1.516, 4.497, 8.1], [3.101, 3.581, 8.732], [3.102, 3.582, 5.62], [0.0, 1.791, 11.222], [0.001, 1.792, 13.118], [1.546, 0.892, 13.73], [1.551, 0.895, 10.619], [-1.544, 4.481, 11.232], [-1.546, 4.48, 13.121], [-0.005, 3.579, 13.732], [0.0, 3.582, 10.619], [3.1, 1.782, 11.239], [3.099, 1.785, 13.133], [4.656, 0.897, 13.725], [4.652, 0.894, 10.624], [1.542, 4.48, 11.239], [1.544, 4.478, 13.133], [3.105, 3.584, 13.713], [3.1, 3.581, 10.684], [0.005, 1.792, 16.256], [0.035, 1.809, 18.157], [1.55, 0.893, 18.794], [1.515, 0.873, 15.626], [0.009, 1.795, 21.366], [0.004, 1.795, 23.311], [1.556, 0.895, 23.969], [1.586, 0.913, 20.696], [-1.551, 4.479, 16.26], [-1.553, 4.479, 18.173], [-0.006, 3.581, 18.784], [-0.036, 3.562, 15.629], [-1.552, 4.478, 21.363], [-1.584, 4.46, 23.321], [-0.006, 3.584, 23.98], [-0.002, 3.583, 20.675], [3.099, 1.793, 16.255], [3.069, 1.812, 18.204], [4.656, 0.901, 18.816], [4.689, 0.916, 15.613], [3.093, 1.797, 21.366], [3.095, 1.831, 23.276], [4.646, 0.901, 23.955], [4.62, 0.914, 20.769], [1.553, 4.474, 16.259], [1.555, 4.441, 18.212], [3.11, 3.583, 18.803], [3.139, 3.604, 15.6], [1.553, 4.467, 21.373], [1.581, 4.454, 23.338], [3.105, 3.577, 23.951], [3.105, 3.543, 20.699], [0.006, 1.794, 26.544], [0.037, 1.811, 28.441], [1.547, 0.892, 29.079], [1.52, 0.875, 25.934], [-1.556, 4.475, 26.543], [-1.554, 4.476, 28.458], [-0.005, 3.58, 29.076], [-0.036, 3.564, 25.941], [3.1, 1.8, 26.545], [3.069, 1.815, 28.498], [4.661, 0.899, 29.097], [4.686, 0.918, 25.916], [1.56, 4.472, 26.538], [1.556, 4.437, 28.494], [3.11, 3.587, 29.096], [3.142, 3.601, 25.851]]}, "run_times": ["r²SCAN+rVV10 relaxation of a strained layer in VASP, 2 runs (32 atoms): 509 to 1,383 s each on 16 vCPUs (AMD EPYC, Intel Xeon).", "r²SCAN and HSE06 levels of a strained layer in VASP, 2 runs (32 atoms): 854 to 2,197 s each on 16 vCPUs (AMD EPYC).", "r²SCAN levels of a strained layer, without and with spin–orbit coupling, in VASP, 2 runs (32 atoms): 320 to 943 s each on 16 vCPUs (AMD EPYC, Intel Xeon).", "r²SCAN relaxation of the superlattice in VASP, 2 runs (96 atoms): 816 to 1,197 s each on 60 vCPUs (AMD EPYC)."]}